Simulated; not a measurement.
{"formula": "Y2BiO2", "space_group": "I4/mmm", "property": "dilute substitutional solute", "of": {"solute": "Mo"}, "method": {"name": "r²SCAN supercell, relaxed in a fixed cell and corrected for its strain", "program": "dft", "known_error": "In pure non-magnetic metals, plain r²SCAN missed 22 measured heats of solution by 0.13 eV on average and up to 0.5, 32 changes of volume by 0.6 Å³ and up to 3.8, with transition metals' the worst, and 18 bindings with a vacancy by 0.07 eV and up to 0.2, and all three heats at saturation were 0.3 to 0.7 eV too high; no compound was checked."}, "notes": ["One atom of Mo took the place of one of Bi or Y or O in a supercell of 60 atoms that repeats every 10.9 Å, and the atoms were relaxed in the fixed cell. Each of three unlike sites was calculated.", "No site between the atoms was calculated. Each relaxation kept its starting symmetry, so a lower form with less would have been missed. Zero-point motion and the entropy of vibrations are left out.", "The values leave out spin–orbit coupling."], "structure": {"cell": {"a": 3.869, "c": 13.491}, "sites": [["Y", "4e", 0, 0, 0.3314], ["Bi", "2a", 0, 0, 0], ["O", "4d", 0, 0.5, 0.25]], "relaxed_in": "r²SCAN", "starting_structure": "a calculated one from the Materials Project"}, "values": {"replaces": "Bi", "heat_of_solution_from_its_element_eV": 2.78, "chemical_potential_of_the_replaced_atom_for_that_heat_from_its_element_eV": -0.93, "heat_of_solution_at_saturation_eV": 2.78, "change_of_volume_Å3_per_solute_atom": 7.4, "solute_moment_μB": 3.1}, "ground_state": {"method": "r²SCAN", "program": "dft", "energy_above_hull_meV_per_atom": 0, "magnetic_order": "none"}, "notes_on_the_results": {"notes": ["Its heat of solution on Bi is 2.78 eV, counted from bcc Mo (space group Im-3m). That is for the growth of the host that favours the solute most, with a chemical potential, counted from the element at 0 K, of −0.93 eV for Bi, in equilibrium with solid YBi from the Materials Project and solid Y₂O₃ from the Materials Project. It would be 3.55 eV on Y and 7.23 eV on O, in the growth that favours each. So those differences aren't site preferences. In a growth in which the host is poorest in Bi, the Mo prefers the site of Bi to that of Y by 2.17 eV. In a growth in which the host is poorest in Y, the Mo prefers the site of Y to that of Bi by 0.16 eV. In a growth in which the host is poorest in O, the Mo prefers the site of Bi to that of Y by 2.17 eV. None of the compounds of Mo that were calculated would form first in that growth, so the heat at saturation is the same. The higher that is, the less dissolves.", "Relaxing moves the nearest atoms: 8 Y by 0.11 Å outwards on average; 4 Bi by 0.76 Å inwards on average; 8 O by 0.15 Å outwards on average. By the cell's stress and the host's bulk modulus, each atom of Mo would swell the crystal by 7.4 Å³, or 37% of a mean atom's volume. The Mo has a moment of 3.07 μB. A real solute's may fluctuate or be screened, which this calculation can't show, and its size and heat depend on it. The cell has a net moment of 3.82 μB, along the solute's."]}, "run_times": {"this_property": ["Choice of a supercell: 2 s on 16 vCPUs (AMD EPYC).", "r²SCAN single point, 10 runs: from 24 s (5 atoms, 1,728 k-points) to 6.1 min (60 atoms, 144 k-points, spin-polarised) on 16 vCPUs (AMD EPYC), summing to 22 min.", "r²SCAN relaxation in a fixed cell, 9 runs (60 atoms, 16 k-points): from 45 s (5 steps) to 2.4 min (spin-polarised, 7 steps) on 16 vCPUs (AMD EPYC), summing to 14 min.", "Together these used 9.5 vCPU-hours.", "Its runs, timed or not, include those on the perfect crystal, but not any shared ones behind its elements' energies and its competing phases."]}}